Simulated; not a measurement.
{"property": "adsorption energy", "adsorbate": "benzaldehyde", "adsorbate_name": "benzaldehyde", "adsorbate_formula": "C7H6O", "surface": "α-cristobalite SiO₂(101) with 4.9 single silanols per nm²", "series": ["Adsorption of aldehydes and ketones on α-cristobalite SiO₂(101) with 4.9 single silanols per nm², changing the groups on the carbonyl", "Adsorption of substituted benzenes on α-cristobalite SiO₂(101) with 4.9 single silanols per nm², changing the substituent", "Adsorption of benzaldehyde on hydroxylated crystalline oxides, changing the oxide", "Adsorption of benzaldehyde on the metals, nitrides and oxides that meet in selective deposition, changing the surface"], "definition": "The energy of the slab with one adsorbate, less those of the relaxed clean slab and the free adsorbate, so that a negative one means binding. It has no zero-point, thermal or spin–orbit term.", "method": "Plane-wave PAW DFT, with a dipole correction and Gaussian smearing of 0.01 eV, extrapolated to none. r²SCAN+rVV10 relaxed the slabs at a cutoff of 570 eV with the Γ point. rev-vdW-DF2, RPBE-D3, HSE06-D3 and ωB97M-V are self-consistent single points on those structures, at 510 eV (570 for ωB97M-V). D3 is the dftd3 library's, with zero damping for RPBE and Becke–Johnson damping for HSE06. The free adsorbate is in a box, at Γ, relaxed from a conformer that the learned potential OrbMol chose. The DFT code's cutoffs are the middle of a smooth edge, and its single points have its search for lower electronic states. The slab's runs have no spin, and that with the adsorbate was tested for a magnetic state.", "slab": "The slab was cut from the bulk crystal, with two sheets of tetrahedra. Its lowest layers are held at the bulk's places, and their cut bonds are capped with H. Its top was annealed with the learned potential PET-MAD-S 1.6, and r²SCAN+rVV10 then chose among several forms. Its cell has 64 O, 32 Si and 16 H, and one adsorbate on one side, which is 0.61 per nm².", "search": "The learned potential PET-MAD with D3 and another learned potential proposed poses from 240 starts and 52 further moves. DFT took a few steps in 10 trials, and went on to relax 6. The search was for the whole molecule, and didn't look for its reactions, whose products may lie much lower. Starts were put in contact, so a barrier may lie between the gas and a structure here.", "known_errors": "Against 14 measured energies of small molecules on hydroxylated silica, r²SCAN+rVV10 failed our check. It missed them by 0.51 eV on average (95% of their mean), mostly binding too strongly, and changes between like cases by 0.30 eV (326%). The other methods' errors in the energies were 83% in rev-vdW-DF2, 78% in RPBE-D3, 101% in HSE06-D3 and 93% in ωB97M-V. All but one of those cases set a powder against the best site of a small patch of glass, which has deep hollows and strained Si. They leave out additions across a Si–O bond, by a rule made after the first results. On quartz, the one crystal, r²SCAN+rVV10's error was 5%. In 76 adsorptions of molecules on silicon and, less often, its oxide and nitride, mostly weak ones, the mean differences from our values corrected to CCSD(T) were 8% (0.05 eV) for r²SCAN+rVV10, 10% for rev-vdW-DF2, 12% for ωB97M-V, 15% for RPBE-D3 and 17% for HSE06-D3. In 70 random cases, two searches that were at least as thorough as this one differed by over 0.05 eV in five (by up to 1.2 eV, or about 50%), and in a sixth only one of them found a minimum with the molecule whole. So a lower structure is missed in a few per cent or more. In 25 cases, 1.3 to 2 times the area moved the energy by 0.02 eV on average (1%), and 0.19 at most. In 27 cases on nine crystalline faces, a slab half as thick again moved it by 0.01 eV on average (1%) and 0.08 at most, but on rutile TiO₂(110) the thickness moved it by up to 0.3 eV (12%).", "adsorption_energy_eV": {"r²SCAN+rVV10": -0.9, "rev-vdW-DF2": -0.81, "RPBE-D3": -0.74, "HSE06-D3": -0.92, "ωB97M-V": -0.87}, "agreement": "The 5 functionals agree on the sign. They span 0.18 eV, or 20% of r²SCAN+rVV10's value.", "log10_of_the_desorption_rate_per_s": {"about": "Only an estimate, which takes the binding energy for the barrier. Its prefactor of 1e16 per second is assumed, and could be off by two or three powers of ten. Each 0.1 eV of error in the energy is about another, and r²SCAN+rVV10 mostly binds too strongly, so the true rate is probably higher, and may lie outside the range. A reaction may come first.", "150 °C": {"r²SCAN+rVV10": 5, "range_over_the_functionals": [5, 7]}, "300 °C": {"r²SCAN+rVV10": 8, "range_over_the_functionals": [8, 9]}}, "in_r²SCAN+rVV10": {"geometry": {"about": "A bond here is a distance within 0.4 Å of the sum of two covalent radii, or 0.3 Å with H.", "binding": "No atom of it is within bonding distance of the surface. It accepts 2 hydrogen bonds.", "hydrogen_bonds_ang": [{"surface O–H···O": 1.71}, {"surface O–H···O": 1.77}], "height_of_its_lowest_O_over_the_outermost_O_ang": 1.25, "its_most_changed_bonds_free_and_adsorbed_ang": {"C–C": [[1.473, 1.452], [1.397, 1.4], [1.395, 1.398], [1.384, 1.381]], "C–O": [[1.209, 1.229]], "C–H": [[1.113, 1.1], [1.083, 1.082], [1.083, 1.082], [1.085, 1.084]]}, "largest_move_in_the_slab_but_for_H_ang": {"O": 0.55}, "shortest_distance_to_its_periodic_images_ang": 7.78}, "parts_of_the_energy_eV": {"straining_the_slab": 0.3, "straining_the_adsorbate": 0.03, "joining_the_two_in_those_shapes": -1.23}, "rVV10's_term_within_the_whole_eV": -0.32, "bader_charges_e": {"net_on_the_adsorbate's_atoms": 0.05, "at_its_closest_bonds_before_and_after": {"surface H (which had bonds to 1 O)": [0.62, 0.66], "adsorbate O (which had bonds to 1 C)": [-1.16, -1.22]}}, "dipole_of_the_free_adsorbate_debye": 3.53, "shift_of_the_vacuum_level_on_adsorption_eV": -0.46, "other_relaxed_structures": [{"binding": "It has become C7H7O2 (with OH from the slab, bonded to the surface's Si). Within the slab 1 Si–O bond opened.", "energy_from_the_same_zero_eV": -0.85}], "structure": {"about": "In Å, from the slab's nearest atom, with z along the outward normal.", "cell_ang": [[12.857, 0.0, 0.0], [-2.052, 12.692, 0.0], [0.0, 0.0, 29.0]], "adsorbate": ["O 0.84 -1.29 0.75", "C 1.93 -1.43 1.30", "C 2.94 -0.40 1.44", "C 2.69 0.92 1.04", "C 3.70 1.87 1.13", "C 4.96 1.50 1.62", "C 5.21 0.19 2.01", "C 4.20 -0.76 1.93", "H 2.19 -2.41 1.73", "H 1.72 1.20 0.66", "H 3.52 2.89 0.82", "H 5.74 2.24 1.68", "H 6.19 -0.09 2.37", "H 4.38 -1.79 2.21"], "nearest_atoms_of_the_slab": ["H 0.00 0.00 0.00", "H 0.06 -2.54 -0.20", "O 3.44 -2.78 -0.52", "O -0.58 0.66 -0.43", "O 5.44 3.54 -0.87", "H 6.37 3.53 -0.60", "O -0.53 -3.14 -0.70", "O 1.08 2.29 -1.79", "H 3.36 -3.74 -0.58", "Si -0.19 1.28 -1.87", "O 2.25 -1.10 -2.22", "O 3.60 2.45 -2.48", "Si 5.16 2.80 -2.30", "H 5.15 5.90 -0.41", "Si 3.59 -1.97 -1.92", "H 8.91 2.78 -0.35", "O 4.83 -0.94 -1.82", "O 8.52 3.64 -0.52", "Si 2.13 3.05 -2.76", "O 2.24 4.62 -2.40"]}}, "orbital_levels_from_the_vacuum_eV": {"about": "A thin slab's edges differ from a thick crystal's, and may be those of either face. An empty level within 1.2 eV of the vacuum is left out.", "r²SCAN+rVV10": {"clean_slab_over_the_whole_zone": {"highest_filled": -8.31, "lowest_empty": -1.59}, "free_adsorbate": {"highest_filled": -6.21, "lowest_empty": -2.72}, "with_the_adsorbate_on_the_mesh": {"highest_filled": -7.02, "lowest_empty": -3.16, "shares_of_those_on_the_adsorbate": [0.97, 0.96]}}, "HSE06": {"clean_slab_over_the_whole_zone": {"highest_filled": -9.17, "lowest_empty": -1.4}, "free_adsorbate": {"highest_filled": -7.16, "lowest_empty": -2.35}, "with_the_adsorbate_on_the_mesh": {"highest_filled": -7.43, "lowest_empty": -2.77, "shares_of_those_on_the_adsorbate": [0.98, 0.96]}}}, "runs_below": "They are those on the slab with its adsorbate, and any that ran out of memory. The references' had like inputs, and are left out with their warnings. The first steps were stopped after six on purpose, which the DFT code can call a failure.", "run_times": ["relaxations with a learned potential, and not DFT (126 atoms): 54 s on one shared H100.", "search for poses with the learned potential PET-MAD-S 1.6.0 and D3 (126 atoms): 1,937 s on 16 vCPUs (AMD EPYC).", "r²SCAN+rVV10 first steps from several poses in the DFT code, 3 runs (126 atoms): 168 to 392 s each on 8 vCPUs (AMD EPYC).", "r²SCAN+rVV10 relaxation, 6 runs (126 atoms): 183 to 417 s each on 8 vCPUs (AMD EPYC).", "r²SCAN+rVV10 single point, 3 runs (126 atoms): 227 to 337 s each on 8 vCPUs (AMD EPYC).", "rev-vdW-DF2 and RPBE single points (126 atoms): 49 s on 8 vCPUs (AMD EPYC).", "HSE06 single point (126 atoms): 11 s on one H200.", "ωB97M-V single point (126 atoms): 24 s on one H200."]}